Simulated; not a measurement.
{"formula": "BaZnSnS4", "space_group": "Fdd2", "property": "point defect", "of": {"defect": "Zn on Sn's site", "site": ["Sn", "16b", 0.0701, 0.375, 0.2917]}, "method": {"name": "HSE06 supercell at one k-point, with the atoms held where r²SCAN+rVV10 left them after a search in PBEsol, and corrected for its size", "program": "VASP 6.6.1, with our DFT code for the band gap and the permittivities, and pydefect 0.10.1 for the correction", "known_error": "This sort of defect wasn't checked systematically, but donors' levels deeper than 0.1 eV were 0.3 eV from measured ones on average, and anion vacancies' 0.5 eV; it binds localised holes less deeply than our study in r²SCAN, by up to 2 eV in the widest gaps."}, "notes": ["Charges from +4 to −2 were calculated, in a supercell of 56 atoms whose images lie 12.4 Å apart. There, at one mean-value k-point, away from Γ, VASP relaxed 22 defect structures with PBEsol, and then, with r²SCAN+rVV10, the best at each charge that the defect held. A relaxation stops, often at its first step in the second functional, once it is predicted to gain under 4 meV more in the first or 8 meV in the second, and that gain is counted. One that runs out of steps may have up to 50 meV left. The size correction (after Kumagai and Oba) uses a static permittivity of 7.5 to 9.1 by axis. Of two sites it is on the one that is lowest at a charge of −2, by 0.09 eV in PBEsol. Its other charges were started only there, and on another site its levels may differ.", "The remaining notes are on the crystal's structure and ground state.", "The gap in r²SCAN+rVV10 is typically 20 to 30% too narrow, by our tests."], "caution": "Some of these results are doubtful; see the notes after them.", "structure": {"cell": {"a": 21.391, "b": 21.868, "c": 12.689}, "sites": [["Ba", "8a", 0, 0, 0.0034], ["Ba", "8a", 0, 0, 0.5], ["Ba", "16b", 0.001, 0.2482, 0.0019], ["Zn", "16b", 0.0723, 0.1253, 0.2143], ["Zn", "16b", 0.1115, 0.1246, 0.7501], ["Sn", "16b", 0.0701, 0.375, 0.2917], ["Sn", "16b", 0.1132, 0.3757, 0.752], ["S", "16b", 0.0277, 0.3759, 0.6327], ["S", "16b", 0.0327, 0.124, 0.8718], ["S", "16b", 0.0457, 0.1261, 0.3886], ["S", "16b", 0.0482, 0.3742, 0.1083], ["S", "16b", 0.1248, 0.4573, 0.3776], ["S", "16b", 0.1263, 0.4569, 0.8791], ["S", "16b", 0.125, 0.0431, 0.1294], ["S", "16b", 0.1245, 0.0432, 0.6266]], "relaxed_in": "r²SCAN+rVV10", "starting_structure": "a measured one from the Crystallography Open Database"}, "values": {"stable_charges": null, "transition_levels": null}, "ground_state": {"method": "r²SCAN+rVV10", "program": "our DFT code", "energy_above_hull_meV_per_atom": 10, "magnetic_order": "none"}, "notes_on_the_results": {"notes": ["VASP then ran HSE06 on seven of the defect's structures and on the perfect cell, with the atoms held. Those are the states that were stable in r²SCAN or might become so, and the hybrid hasn't tested any other charge. The valence-band top is the perfect cell's highest level, moved by r²SCAN's step from its k-point to the true top, and the gap of 3.4 eV is HSE06's by our DFT code. These values leave out spin–orbit coupling, which narrows the ground state's gap by 0.02 eV.", "Its levels in HSE06 aren't settled, since not every run finished soundly.", "Counting from the valence-band top, the study from r²SCAN+rVV10's energies, in the same gap, has (+2/0) at 0.52 eV; (0/−1) unsettled at 1.35 eV; (−1/−2) at 1.86 eV. That study's energy at a charge of −1 isn't plain r²SCAN's, whose self-interaction tends to spread a carrier. The trapped hole's energy is taken from its orbital, as calculated in the same structure without that carrier.", "These further numbers aren't settled. By HSE06's own states, at +3, +2, 0, −1 and −2, (+2/0) lies 0.61 eV above the valence-band top, the metastable (−1/−2) lies 1.56 eV above the valence-band top and (0/−2) lies 1.69 eV below the conduction-band bottom."]}, "run_times": {"this_property": ["Our DFT code, r²SCAN single point, 2 runs (56 atoms): 15 s (2×2×2 k-mesh) and 43 s (3×3×3 k-mesh) on 16 vCPUs (AMD EPYC).", "Our DFT code, r²SCAN single point with band energies, 2 runs (56 atoms, 2×2×2 k-mesh): 27 s (bands at 4 k-points) and 60 s (bands at 35 k-points) on 16 vCPUs (AMD EPYC).", "Our DFT code, HSE06 single point with band energies (56 atoms, 4 k-points, bands at 1 k-point): 11 min on 32 vCPUs (Intel Xeon).", "Our DFT code, r²SCAN single point with band energies (56 atoms, 3×3×3 k-mesh, bands at 4 k-points): 83 s on 16 vCPUs (Intel Xeon).", "Our DFT code, r²SCAN DFPT Γ-point phonons, permittivity and Born charges with their ground state (56 atoms, 16 k-points, further k-points of its own for the field's response): 20 min on 16 vCPUs (Intel Xeon).", "pydefect, finite-size charge corrections, 36 runs: 2 to 3 s each on 4 vCPUs, summing to 76 s.", "Its runs, timed or not, include those on the perfect crystal, and the semilocal search for the defect's structures."]}}